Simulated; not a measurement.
{"formula": "Rb2USnSe4", "space_group": "P2/m", "property": "relaxed structure and formation energy", "method": {"name": "r²SCAN+rVV10", "program": "dft", "known_error": "On compounds of Pa to Cm in our tests, with or without rVV10, it missed over 50 measured formation enthalpies by 0.07 to 0.08 eV per atom and 147 volumes by 2.2% on average. Its competing phases and elements may have used any of our builds. Put on one zero, their energies agreed within 0.13 meV per atom in nine of ten, but about one magnetic run in fifty ended in another state."}, "notes": ["A learned potential took the relaxation's first steps, and DFT finished it. No distortion of lower symmetry was looked for, except any that an order of spins or orbitals brings, so the crystal may be unstable against one.", "The values with spin–orbit coupling rest on a further run, with no atom moved and the spins started along c. All the others leave it out. With Pa to Cm we haven't tested the coupling's effect on the formation energy against measurement, and it can differ much between functionals and between programs.", "The hull is built from a list of measured and predicted phases of these elements, in the same method. Most of those were relaxed by a learned potential and then loosely by DFT, which in a few left the potential's cell as it was.", "In our tests the cohesive energies of Th to Cm missed by up to 1 eV per atom.", "A label such as Rb1 counts that element's sites, in the structure's order.", "The formation energy is relative to bcc Rb, α-U, grey Sn and trigonal Se.", "Our list of phases has no other structure of this formula, so none was compared.", "A partly filled 5f shell has several states in r²SCAN, and a calculation can end in one that is up to 0.1 eV per atom above the lowest, with another gap and another ranking of the magnetic orders.", "The moments on uranium are the spins alone, without the orbital moment, which opposes the spin and is usually as large or larger. The real moments on uranium, and their order, may be quite different, or they may vanish.", "Uranium has no stable isotope, so this crystal is radioactive.", "Its gap is called direct or indirect in the zone of the magnetic cell, which is twice as large as the crystal's primitive cell and folds its bands. r²SCAN puts the filled 5f levels of uranium too high and the empty ones too low, so the real gap may be much wider than r²SCAN's.", "With spin–orbit coupling a gap in r²SCAN+rVV10 is usually too narrow, so it needn't be nearer the real one than the gap without.", "r²SCAN+rVV10 can choose the wrong magnetic order, or give one to a crystal that really has none."], "values": {"formation_energy_eV_per_atom": -1.307, "energy_above_hull_meV_per_atom": 0, "cohesive_energy_eV_per_atom": 4.05, "band_gap_eV": 0.68, "gap_is_direct": false, "least_direct_gap_eV": 0.9, "density_g_per_cm3": 5.54, "volume_Å3_per_atom": 31.61, "magnetic_order": "antiferromagnetic", "kind_of_order_is_decided_in_this_method": true, "net_moment_μB_per_formula_unit": 0.0, "formation_energy_with_spin_orbit_eV_per_atom": -1.302, "band_gap_with_spin_orbit_eV": 0.49, "dimensions_of_bonding": 3, "is_polar": false, "nearest_neighbours_Å": {"U–Se": 2.8, "Sn–Se": 3.0, "Rb–Se": 3.36}, "neighbours": {"Rb1": "6 Se (2 at 3.36 and 4 at 3.38 Å) [RbSe₆ octahedron, angles 76 to 104°]", "Rb2": "6 Se (4 at 3.47 and 2 at 3.53 Å) [RbSe₆ octahedron, angles 77 to 103°]", "U": "6 Se (2 at 2.80 and 4 at 2.90 Å) [USe₆ octahedron, angles 84 to 96°]", "Sn": "6 Se (2 at 3.00 and 4 at 3.01 Å) [SnSe₆ octahedron, angles 81 to 99°]", "Se1": "2 U at 2.90 Å, 1 Sn at 3.00 Å and 3 Rb (1 at 3.36 and 2 at 3.47 Å)", "Se2": "1 U at 2.80 Å, 2 Sn at 3.01 Å and 3 Rb (2 at 3.38 and 1 at 3.53 Å)"}, "lowest_mixture_of_other_formulas": [{"formula": "Rb2USe3", "space_group": "C2/m", "share_of_atoms": 0.75, "formation_energy_eV_per_atom": -1.571, "structure_is_by_analogy": true}, {"formula": "SnSe", "space_group": "Pnma", "share_of_atoms": 0.25, "formation_energy_eV_per_atom": -0.478, "structure_is_from": "the Materials Project"}], "energy_above_that_mixture_meV_per_atom": -9}, "structure": {"cell": {"a": 7.55, "b": 4.314, "c": 8.129, "beta": 107.24}, "sites": [["Rb", "1a", 0, 0, 0], ["Rb", "1e", 0.5, 0.5, 0], ["U", "1f", 0, 0.5, 0.5], ["Sn", "1g", 0.5, 0, 0.5], ["Se", "2m", 0.2213, 0, 0.6972], ["Se", "2n", 0.2473, 0.5, 0.3022]], "relaxed_in": "r²SCAN+rVV10", "before_relaxation": {"source": "a calculated one from the Alexandria database", "space_group": "P2/m", "cell": {"a": 7.643, "b": 4.339, "c": 8.236, "beta": 107.12}, "sites": [["Rb", "1a", 0, 0, 0], ["Rb", "1e", 0.5, 0.5, 0], ["U", "1f", 0, 0.5, 0.5], ["Sn", "1g", 0.5, 0, 0.5], ["Se", "2m", 0.2173, 0, 0.6933], ["Se", "2n", 0.2466, 0.5, 0.3044]]}}, "notes_on_the_results": {"notes": ["Through its 6 Se, U shares edges with 2 U and 4 Sn. Through its 6 Se, Sn shares edges with 4 U and 2 Sn. That count leaves out Rb.", "The relaxed crystal is itself among the listed phases, one from Alexandria.", "Spin–orbit coupling changes the gap by at most a third, and on average narrows the direct gaps by under a third of the least one, so the bands are taken not to be inverted by it."]}, "run_times": {"relaxation_and_ground_state": ["The learned potential PET-OMat, first guess at the structure, which DFT may not use (8 atoms): 11 s on 4 vCPUs (Intel Xeon).", "r²SCAN+rVV10 single point, 5 runs (8 atoms): from 9 s (80 k-points, light settings) to 36 s (80 k-points, spin-polarised, light settings) on 4 vCPUs, summing to 1.8 min.", "r²SCAN+rVV10 single point, 14 runs (spin-polarised): from 12 s to 31 s (both of those: 16 atoms, 40 k-points, light settings) on 16 vCPUs, summing to 4.8 min.", "r²SCAN+rVV10 relaxation (8 atoms, 72 k-points, spin-polarised, 6 steps): 2.9 min on 16 vCPUs (Intel Xeon).", "r²SCAN+rVV10 single point with band energies, 4 runs (16 atoms, spin-polarised): from 22 s (24 k-points, bands at 12 k-points) to 91 s (80 k-points, bands at 109 k-points) on 16 vCPUs (Intel Xeon), summing to 3.8 min.", "r²SCAN+rVV10+SOC single point with band energies, 2 runs (16 atoms, 24 k-points): 1.8 min (bands at 12 k-points) and 2.3 min (with a search for the band edges over many further k-points) on 16 vCPUs (Intel Xeon).", "Together these used 4.3 vCPU-hours."]}}